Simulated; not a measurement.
{"material": "amorphous Hf₀.₆Tb₀.₄O₁.₈ on monolayer WSe₂", "family": "amorphous insulators on monolayer channels", "design": {"channel": "WSe2", "host": "Hf", "guest": "Tb", "share": 0.4, "nitrogen": 0}, "what": "one periodic stack of amorphous Hf₀.₆Tb₀.₄O₁.₈ and monolayer WSe₂, with two interfaces", "formula": "Hf24Tb16W12H8O76Se24", "method": "A stack is periodic, with one perfect trigonal prismatic sheet of 12 formula units between the two faces of a film of the insulator. The film was melted and quenched alone by the learned potential PET-MAD, with every mass set to 25 u, and four hydrogens on each face, which extra anions balance (two H₂O in an oxide). Restraints kept it within 21 Å, the anions apart, and each hydrogen on an anion near its face. That potential, with D3's dispersion, laid the sheet on the film and set the stack's height. Then r²SCAN+rVV10 relaxed its atoms for up to about eight steps at Γ, and r²SCAN at one other k-point lined up the sheet and the film's middle by the potentials at their atoms. The insulator's edges are medians over 6 cells of the glass alone, which PET-MAD quenched and r²SCAN relaxed. They are from PBE0 with 1/ε∞ of exact exchange, in one snapshot of PET-MAD's zero-point and 300 K vibrations. The sheet is cut from the 2H crystal, as r²SCAN+rVV10 relaxes that. Its edges are the free sheet's in HSE06, each moved as spin–orbit coupling moves r²SCAN's. The code is our DFT code, but for the crystal, the spin–orbit shifts and the glass's ε∞, which are VASP's.", "check_against_measurements": {"summary": "This method failed its check, against 20 barriers for holes by photoemission on MoS₂ and WS₂ of one or more layers. A change of insulator was 1.31 eV off (root mean square), where 0.5 was allowed and predicting no change gives 1.28. The values were 1.0 eV off, and the worst, one each of TiO₂ and ZnO, 2.5 eV. Three changes of channel on silica were 0.95 eV off, against 0.57. Six conduction edges by internal photoemission were from 0.4 eV too low to 1.4 eV too high. These figures are from before hydrogen was tethered to the anions in the melt. The channel's gap, which the barrier for electrons subtracts, is unchecked, as are the density, the permittivity and the bonds.", "properties": {}}, "known_limit": "Where our DFT code holds a lanthanide's 4f shell in the core, it uses pslibrary's PAW files with an added f projector. That projector was set by agreement with VASP, so a repeat in VASP isn't wholly independent.", "caveats": ["The barriers rest on the dipoles of the film's faces, which the potential and the assumed amount of hydrogen set, and the standard errors leave that out. The potential feels no long-range field, and nothing keeps a film unpolarised. So a stack's barriers are for the film's middle, between faces whose own can differ by 2 eV. An insulator that is grown on a sheet may meet it quite differently, and its screening of the sheet's gap isn't included.", "A stack has a gap if r²SCAN gives it over 0.3 eV at its one k-point. The others are averaged in, and the mean is unsound if they are the majority.", "The learned potential treated Tb as Y. DFT has Tb with its 4f shell in the core, so the edges leave out any 4f levels.", "By our own rule, a cell is partly crystallised if its cations' strongest Bragg peak is over half a perfect crystal's. Glassy ones have 0.15 to 0.4 of it, and some lie between.", "The hybrid's gaps of these glasses can miss those of real films by about 2 eV either way. Silica's is 9.9 eV against a measured 8.9 (Afanas'ev and Stesmans, 2000).", "The quick quench leaves defects in some films, such as molecules of water, or silicon with under four anions."], "this_stack": {"electron_barrier_ev": 1.844, "hole_barrier_ev": 2.408, "r2scan_gap_at_one_k_point_ev": 2.247}, "mean_of_all_stacks": {"electron_barrier_ev": 2.242, "hole_barrier_ev": 2.011, "percent_with_a_gap": 100.0}, "partly_crystallised": false, "strongest_bragg_peak_of_the_cations": 0.347, "closest_pair_across_without_hydrogen": {"atoms": "Se–O", "angstrom": 3.04}, "hydrogens_on_no_anion": 0, "oxygens_with_two_or_more_hydrogens": 0, "quench_ps": 14.4, "structure_from_learned_potential": {"lattice_angstrom": [[11.424, 0.0, 0.0], [-5.712, 9.894, 0.0], [0.0, 0.0, 24.56]], "sites_fractional": [["W", 0.1701, 0.6632, 0.0678], ["Se", 0.8366, 0.3284, 0.9993], ["Se", 0.8372, 0.3304, 0.135], ["W", 0.3367, 0.9961, 0.0684], ["Se", 0.0048, 0.6638, 0.9995], ["Se", 0.003, 0.6622, 0.1353], ["W", 0.1706, 0.163, 0.0683], ["Se", 0.8382, 0.8316, 0.9991], ["Se", 0.8358, 0.8295, 0.1351], ["W", 0.3369, 0.4967, 0.0676], ["Se", 0.0046, 0.1631, 0.0005], ["Se", 0.0032, 0.1633, 0.1353], ["W", 0.5035, 0.8305, 0.068], ["Se", 0.1703, 0.4967, 0.9999], ["Se", 0.1698, 0.4961, 0.1348], ["W", 0.5033, 0.3291, 0.0672], ["Se", 0.1696, 0.9951, 0.0013], ["Se", 0.1686, 0.995, 0.1356], ["W", 0.672, 0.6651, 0.0662], ["Se", 0.3366, 0.33, 0.0004], ["Se", 0.3381, 0.3309, 0.1354], ["W", 0.8363, 0.9962, 0.0676], ["Se", 0.503, 0.6639, 0.9998], ["Se", 0.5058, 0.6638, 0.1343], ["W", 0.6704, 0.1632, 0.0677], ["Se", 0.3371, 0.8302, 0.0004], ["Se", 0.3366, 0.8291, 0.1358], ["W", 0.8386, 0.4963, 0.0666], ["Se", 0.5029, 0.1619, 0.0001], ["Se", 0.5041, 0.1641, 0.1355], ["W", 0.0022, 0.8286, 0.0678], ["Se", 0.6705, 0.496, 0.999], ["Se", 0.6721, 0.4982, 0.1323], ["W", 0.003, 0.3298, 0.0674], ["Se", 0.6692, 0.9959, 0.0004], ["Se", 0.6703, 0.9966, 0.1356], ["Tb", 0.768, 0.4911, 0.4436], ["Tb", 0.3407, 0.7374, 0.3128], ["O", 0.6507, 0.032, 0.6705], ["O", 0.6144, 0.0478, 0.5519], ["O", 0.171, 0.2212, 0.6883], ["Hf", 0.2844, 0.621, 0.7146], ["O", 0.285, 0.8897, 0.3557], ["O", 0.9705, 0.525, 0.4648], ["Hf", 0.4346, 0.3363, 0.421], ["Hf", 0.2968, 0.5973, 0.5829], ["Tb", 0.6651, 0.6017, 0.3333], ["O", 0.1619, 0.6164, 0.3712], ["Hf", 0.5932, 0.8237, 0.3961], ["Tb", 0.9324, 0.9022, 0.4099], ["O", 0.3502, 0.647, 0.2408], ["O", 0.7999, 0.2305, 0.4811], ["O", 0.9851, 0.1175, 0.5531], ["O", 0.4706, 0.7847, 0.5831], ["O", 0.4047, 0.5222, 0.5507], ["Hf", 0.6742, 0.6902, 0.7941], ["O", 0.8864, 0.2924, 0.5996], ["O", 0.6964, 0.7388, 0.7019], ["Hf", 0.2794, 0.0587, 0.5348], ["Tb", 0.9919, 0.2002, 0.6484], ["O", 0.0428, 0.8018, 0.7117], ["O", 0.0061, 0.2669, 0.8217], ["O", 0.2022, 0.4482, 0.7593], ["O", 0.7453, 0.8511, 0.4542], ["O", 0.084, 0.5907, 0.8268], ["O", 0.1163, 0.3882, 0.5022], ["Hf", 0.8108, 0.5621, 0.5841], ["O", 0.2873, 0.1675, 0.4631], ["O", 0.0434, 0.786, 0.4282], ["O", 0.3238, 0.9654, 0.692], ["Hf", 0.5581, 0.5469, 0.6792], ["O", 0.8478, 0.4691, 0.7812], ["Tb", 0.0728, 0.7295, 0.51], ["O", 0.5849, 0.1894, 0.3078], ["O", 0.4235, 0.6073, 0.6657], ["O", 0.8503, 0.5865, 0.3575], ["O", 0.4091, 0.0242, 0.4821], ["O", 0.9964, 0.5545, 0.5723], ["Hf", 0.144, 0.238, 0.7661], ["O", 0.4681, 0.4027, 0.3408], ["O", 0.4117, 0.7796, 0.7514], ["O", 0.4783, 0.1962, 0.5691], ["O", 0.1714, 0.0126, 0.6178], ["Hf", 0.1722, 0.842, 0.6461], ["O", 0.3108, 0.1314, 0.2499], ["Hf", 0.9456, 0.387, 0.5216], ["O", 0.1528, 0.7802, 0.275], ["O", 0.2863, 0.3796, 0.4342], ["O", 0.5357, 0.4133, 0.4963], ["Hf", 0.9982, 0.4794, 0.6513], ["O", 0.8218, 0.6461, 0.5077], ["Tb", 0.4862, 0.0522, 0.3865], ["O", 0.2867, 0.1489, 0.8936], ["O", 0.4778, 0.7309, 0.47], ["O", 0.7374, 0.3791, 0.5391], ["O", 0.5922, 0.9812, 0.4479], ["Tb", 0.654, 0.8622, 0.6379], ["Hf", 0.823, 0.0891, 0.8082], ["O", 0.6205, 0.558, 0.4182], ["O", 0.2645, 0.8791, 0.5621], ["O", 0.6392, 0.5679, 0.6], ["Tb", 0.9253, 0.9111, 0.7329], ["O", 0.8072, 0.052, 0.8873], ["O", 0.9696, 0.7562, 0.6005], ["Tb", 0.3299, 0.1639, 0.6839], ["O", 0.9409, 0.3303, 0.7054], ["Tb", 0.2684, 0.5617, 0.4369], ["O", 0.6198, 0.4562, 0.2569], ["Hf", 0.0036, 0.6779, 0.7801], ["O", 0.2555, 0.2303, 0.5572], ["O", 0.9861, 0.1006, 0.4423], ["O", 0.8598, 0.7283, 0.7967], ["O", 0.0876, 0.042, 0.7947], ["O", 0.8036, 0.456, 0.6509], ["O", 0.1492, 0.4403, 0.6271], ["O", 0.3603, 0.1505, 0.3554], ["O", 0.5874, 0.502, 0.755], ["O", 0.9433, 0.113, 0.7394], ["O", 0.1663, 0.8515, 0.8224], ["O", 0.7385, 0.8104, 0.3518], ["Hf", 0.9608, 0.9313, 0.5794], ["O", 0.4299, 0.6543, 0.369], ["Hf", 0.223, 0.9891, 0.3085], ["Hf", 0.2682, 0.0674, 0.8222], ["O", 0.2534, 0.6747, 0.5135], ["Tb", 0.7937, 0.0357, 0.4993], ["O", 0.0787, 0.9453, 0.5133], ["O", 0.7065, 0.1599, 0.7866], ["O", 0.0396, 0.9003, 0.3342], ["O", 0.7418, 0.8896, 0.7893], ["O", 0.5352, 0.9162, 0.3417], ["O", 0.0814, 0.5885, 0.7235], ["O", 0.5903, 0.2676, 0.4283], ["O", 0.7587, 0.8546, 0.5604], ["Tb", 0.6275, 0.3135, 0.7769], ["Hf", 0.4442, 0.372, 0.5679], ["Hf", 0.6067, 0.1922, 0.5033], ["O", 0.8964, 0.9713, 0.6497], ["O", 0.4487, 0.3604, 0.6495], ["Tb", 0.5073, 0.9998, 0.7403], ["Tb", 0.6242, 0.6612, 0.5048], ["O", 0.4513, 0.1015, 0.8053], ["O", 0.5889, 0.6271, 0.8641], ["Hf", 0.0039, 0.4219, 0.783], ["Hf", 0.1439, 0.2254, 0.4877], ["Hf", 0.4436, 0.8704, 0.5155], ["O", 0.3236, 0.2316, 0.7713], ["Tb", 0.6734, 0.2149, 0.6314], ["O", 0.2236, 0.6883, 0.6428], ["O", 0.5555, 0.2146, 0.7017], ["Hf", 0.0526, 0.7063, 0.3603], ["Hf", 0.4695, 0.2724, 0.2885], ["H", 0.1035, 0.7455, 0.2413], ["H", 0.3491, 0.5704, 0.2247], ["H", 0.6617, 0.4746, 0.2212], ["H", 0.6529, 0.1855, 0.2863], ["H", 0.868, 0.1177, 0.9129], ["H", 0.5692, 0.6508, 0.899], ["H", 0.2053, 0.8036, 0.8405], ["H", 0.218, 0.163, 0.9095]]}, "structure_after_r2scan": {"lattice_angstrom": [[11.424, 0.0, 0.0], [-5.712, 9.894, 0.0], [0.0, 0.0, 24.56]], "sites_fractional": [["W", 0.1871, 0.6501, 0.0683], ["Se", 0.8528, 0.3143, 0.9991], ["Se", 0.8533, 0.3161, 0.1356], ["W", 0.3529, 0.9823, 0.0685], ["Se", 0.0214, 0.6503, 0.9994], ["Se", 0.0191, 0.6486, 0.1358], ["W", 0.1873, 0.1496, 0.0685], ["Se", 0.8537, 0.8175, 0.999], ["Se", 0.852, 0.8155, 0.1359], ["W", 0.353, 0.4831, 0.0684], ["Se", 0.0206, 0.1489, 0.0004], ["Se", 0.0197, 0.1494, 0.136], ["W", 0.5191, 0.8164, 0.0689], ["Se", 0.1868, 0.4834, 0.0], ["Se", 0.1852, 0.4821, 0.136], ["W", 0.519, 0.3154, 0.0675], ["Se", 0.1856, 0.9811, 0.0009], ["Se", 0.1848, 0.9811, 0.1362], ["W", 0.6874, 0.651, 0.0668], ["Se", 0.3531, 0.3175, 0.0004], ["Se", 0.354, 0.317, 0.1363], ["W", 0.8523, 0.9822, 0.068], ["Se", 0.5186, 0.6503, 0.0004], ["Se", 0.5218, 0.6497, 0.1359], ["W", 0.6861, 0.1493, 0.0679], ["Se", 0.3534, 0.8165, 0.0003], ["Se", 0.3527, 0.8164, 0.1369], ["W", 0.8551, 0.4822, 0.0667], ["Se", 0.5188, 0.1484, 0.9998], ["Se", 0.52, 0.1501, 0.1362], ["W", 0.0183, 0.815, 0.068], ["Se", 0.6867, 0.4824, 0.9991], ["Se", 0.689, 0.4838, 0.1329], ["W", 0.0196, 0.316, 0.0677], ["Se", 0.6845, 0.9813, 0.0004], ["Se", 0.6866, 0.9834, 0.1365], ["Tb", 0.7627, 0.4972, 0.4424], ["Tb", 0.3368, 0.7426, 0.311], ["O", 0.6488, 0.0352, 0.6703], ["O", 0.608, 0.0536, 0.5521], ["O", 0.1677, 0.226, 0.6892], ["Hf", 0.2781, 0.6208, 0.7122], ["O", 0.2759, 0.8944, 0.3543], ["O", 0.9683, 0.5301, 0.4637], ["Hf", 0.4285, 0.3435, 0.4215], ["Hf", 0.2872, 0.5985, 0.5815], ["Tb", 0.6594, 0.6106, 0.3324], ["O", 0.1576, 0.6232, 0.369], ["Hf", 0.5871, 0.8304, 0.3962], ["Tb", 0.9272, 0.9054, 0.4118], ["O", 0.3582, 0.651, 0.2397], ["O", 0.7947, 0.2355, 0.4801], ["O", 0.9825, 0.1232, 0.5546], ["O", 0.4655, 0.7854, 0.5814], ["O", 0.3966, 0.5249, 0.5496], ["Hf", 0.6698, 0.6927, 0.7935], ["O", 0.881, 0.297, 0.5988], ["O", 0.6921, 0.7411, 0.7032], ["Hf", 0.2761, 0.065, 0.5349], ["Tb", 0.9849, 0.2033, 0.65], ["O", 0.0385, 0.8021, 0.7104], ["O", 0.0052, 0.2705, 0.8223], ["O", 0.1949, 0.4485, 0.7574], ["O", 0.7378, 0.8568, 0.4549], ["O", 0.0774, 0.5904, 0.8262], ["O", 0.1137, 0.3958, 0.5057], ["Hf", 0.8058, 0.5676, 0.5828], ["O", 0.2833, 0.1744, 0.4635], ["O", 0.0406, 0.7908, 0.4278], ["O", 0.321, 0.9679, 0.6922], ["Hf", 0.5556, 0.5498, 0.6789], ["O", 0.8423, 0.4713, 0.7802], ["Tb", 0.0685, 0.7355, 0.5104], ["O", 0.5776, 0.1935, 0.3081], ["O", 0.4205, 0.6084, 0.6645], ["O", 0.8453, 0.5974, 0.357], ["O", 0.4036, 0.03, 0.4817], ["O", 0.9907, 0.5582, 0.5722], ["Hf", 0.1422, 0.2425, 0.7671], ["O", 0.4633, 0.4086, 0.3414], ["O", 0.4091, 0.7782, 0.7488], ["O", 0.4752, 0.2032, 0.5679], ["O", 0.1683, 0.0171, 0.6178], ["Hf", 0.1705, 0.8463, 0.6456], ["O", 0.3067, 0.1383, 0.2494], ["Hf", 0.9393, 0.3925, 0.5208], ["O", 0.1464, 0.7858, 0.2734], ["O", 0.2791, 0.3848, 0.4345], ["O", 0.5318, 0.4205, 0.4961], ["Hf", 0.9865, 0.4797, 0.6515], ["O", 0.818, 0.6527, 0.5068], ["Tb", 0.4766, 0.0566, 0.3866], ["O", 0.2759, 0.1442, 0.895], ["O", 0.4697, 0.7361, 0.4691], ["O", 0.7343, 0.386, 0.5371], ["O", 0.5863, 0.9877, 0.4483], ["Tb", 0.6467, 0.8602, 0.6385], ["Hf", 0.821, 0.0923, 0.809], ["O", 0.6148, 0.5666, 0.418], ["O", 0.2638, 0.8865, 0.5621], ["O", 0.6347, 0.5759, 0.5988], ["Tb", 0.9217, 0.9135, 0.7332], ["O", 0.8172, 0.0662, 0.8892], ["O", 0.9664, 0.7609, 0.599], ["Tb", 0.3258, 0.1673, 0.6849], ["O", 0.9262, 0.3299, 0.7047], ["Tb", 0.261, 0.5683, 0.4362], ["O", 0.6113, 0.4607, 0.2566], ["Hf", 0.9975, 0.6779, 0.779], ["O", 0.2519, 0.2354, 0.5579], ["O", 0.9809, 0.1062, 0.4442], ["O", 0.8547, 0.7295, 0.796], ["O", 0.0868, 0.0426, 0.7929], ["O", 0.7943, 0.4605, 0.6496], ["O", 0.1444, 0.4476, 0.63], ["O", 0.3511, 0.1552, 0.3549], ["O", 0.5827, 0.504, 0.7547], ["O", 0.941, 0.1185, 0.7406], ["O", 0.162, 0.852, 0.8212], ["O", 0.7345, 0.8206, 0.3526], ["Hf", 0.9583, 0.9376, 0.5801], ["O", 0.4254, 0.6602, 0.3683], ["Hf", 0.215, 0.9948, 0.3071], ["Hf", 0.2633, 0.0674, 0.823], ["O", 0.2472, 0.6812, 0.5131], ["Tb", 0.7897, 0.0413, 0.5007], ["O", 0.0747, 0.9514, 0.5128], ["O", 0.705, 0.164, 0.7884], ["O", 0.0336, 0.9064, 0.3345], ["O", 0.7395, 0.8937, 0.7897], ["O", 0.5283, 0.9217, 0.3414], ["O", 0.0755, 0.5883, 0.7226], ["O", 0.5833, 0.274, 0.4279], ["O", 0.7564, 0.8604, 0.5606], ["Tb", 0.6204, 0.3163, 0.7782], ["Hf", 0.4403, 0.3781, 0.5678], ["Hf", 0.6024, 0.1974, 0.5021], ["O", 0.8911, 0.9732, 0.6503], ["O", 0.4491, 0.3639, 0.6491], ["Tb", 0.5049, 0.0015, 0.7409], ["Tb", 0.6166, 0.6668, 0.5052], ["O", 0.446, 0.1011, 0.8059], ["O", 0.5865, 0.6304, 0.8636], ["Hf", 0.9971, 0.4221, 0.7829], ["Hf", 0.1399, 0.2317, 0.4891], ["Hf", 0.4377, 0.8755, 0.516], ["O", 0.3216, 0.2349, 0.7729], ["Tb", 0.6657, 0.2157, 0.6304], ["O", 0.2243, 0.6966, 0.642], ["O", 0.5514, 0.2158, 0.7025], ["Hf", 0.0491, 0.7144, 0.3591], ["Hf", 0.463, 0.2779, 0.2889], ["H", 0.097, 0.7503, 0.2398], ["H", 0.352, 0.5677, 0.2285], ["H", 0.6592, 0.476, 0.2225], ["H", 0.6403, 0.1805, 0.2865], ["H", 0.8918, 0.1342, 0.9098], ["H", 0.5517, 0.6376, 0.8982], ["H", 0.1999, 0.8034, 0.8397], ["H", 0.204, 0.152, 0.9117]]}, "definitions": "The barrier for holes is the channel's valence edge less the insulator's, and that for electrons is the insulator's conduction edge less the channel's. By our own rule, the glass's valence edge passes over one filled level for every 20 anions, which in oxides usually puts it 0.2 to 0.7 eV under the highest, and with nitrogen can put it further. Its conduction edge passes over up to as many empty levels that are spread over fewer than ten atoms.", "run_times": ["r²SCAN and HSE06 on the channel in our DFT code, 2 runs (3 to 12 atoms): 24 to 45 s each on 16 vCPUs (AMD EPYC, Intel Xeon).", "melt, quench and vibrations of the glass with PET-MAD, 6 runs (98 atoms): 1,477 to 5,778 s each on 4 vCPUs (AMD EPYC).", "r²SCAN relaxation of the glass in our DFT code, 6 runs (98 atoms): 142 to 826 s each on 16 vCPUs (AMD EPYC, Intel Xeon).", "levels of the glass in our DFT code, once with HSE06 and twice with dielectric-dependent PBE0, 6 runs (98 atoms): 425 to 675 s each on 16 vCPUs (AMD EPYC).", "melt and quench of the film with PET-MAD, 16 runs (124 atoms): 1,790 to 3,581 s each on 4 vCPUs (AMD EPYC).", "relaxation of the sheet on the film with PET-MAD and D3, 16 runs (160 atoms): 363 to 1,003 s each on 4 vCPUs (AMD EPYC).", "r²SCAN+rVV10 relaxation of the stack in our DFT code, 16 runs (160 atoms): 100 to 178 s each on 16 vCPUs (AMD EPYC, Intel Xeon)."]}